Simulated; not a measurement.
{"material": "Fm-3m LaH₂(111) on I4/mmm TaNi₂(110)", "family": "joints between two conductors", "design": {"substrate": "TaNi2", "film": "LaH2", "fit": 1}, "method": "One abrupt interface between two stoichiometric slabs in vacuum, at 0 K, with the film strained to the substrate. Indices are on the axes of each space group's standard setting. Each crystal was relaxed beforehand in r²SCAN+rVV10 in VASP. The learned potential PET-MAD ranked its faces and endings, and with D3 chose the arrangement, and but for magnetic metals and some other magnets set the film's thinning and inner displacements and each slab's far face, which DFT holds as they are. r²SCAN+rVV10 in our DFT code (PAW, 480 eV, dipole correction) relaxed up to 6 Å on each side of the interface, and the same atoms of each slab alone, for up to three pairs of endings. The values are those of the pair with the highest work of separation less the cost of its two cuts, which is the potential's less what the bare slabs gain in DFT.", "check_against_measurements": {"summary": "The works were compared with published values for 30 pairs. The 6 pairs of solid elements, whose values rest on estimated surface energies, were 0.27 J/m² off (root mean square), but the 24 of a metal on a carbide, nitride or boride, mostly measured as liquid drops and then raised by 28% (the median by which the solid metals' calculated surface energies exceed their liquids' measured surface tensions), were 1.3 J/m² too high on average, and their differences hardly beat predicting none (1.15 against 1.26 J/m²). The work functions of 41 faces, nearly all of elements, were 0.31 eV off, and 0.11 eV too low on average. Works between other compounds, and the distance, are unchecked. About a fifth of the library was added after this comparison: most of its magnets, ordered alloys and semimetals, every crystal of over 24 atoms, and those with Pr, Nd or a noble gas.", "properties": {"work of separation": {"bar": "missed, with an error in a change of 1.18 J/m², against a bar of 0.45 and 1.44 for predicting no change", "least_change_taken_as_resolved": "1.45 J/m²"}, "contact potential": {"bar": "missed, with an error in a change of 0.41 eV, against a bar of 0.30 and 0.82 for predicting no change", "least_change_taken_as_resolved": "0.45 eV"}}}, "warnings": ["Nothing tests how far the two crystals would react in time, or whether this interface could be grown. Other faces, endings or oxygen contents can give very different values."], "caution": "Some of these results are doubtful; see the notes after them.", "substrate": {"formula": "TaNi2", "space_group": "I4/mmm", "lattice_lengths_A": [3.135, 3.135, 7.807], "face": "(110)", "cells_in_the_ending": 1, "outer_planes_before_relaxing": "TaNi₂, TaNi₂ at 2.2 Å", "on_the_relaxed_bare_face": "each element's outermost atom lies at a depth of 0.0 Å for Ta and 0.1 Å for Ni", "bare_work_function_eV": 4.9}, "film": {"formula": "LaH2", "space_group": "Fm-3m", "lattice_lengths_A": [5.651, 5.651, 5.651], "face": "(111)", "cells_in_the_ending": 1, "outer_planes_before_relaxing": "H, La at 0.8 Å, H at 1.6 Å", "on_the_relaxed_bare_face": "each element's outermost atom lies at a depth of 0.0 Å for H and 1.0 Å for La", "note": "The lattice lengths are the unstrained crystal's, and the bare levels the strained film's.", "bare_work_function_eV": 2.77}, "fit": "4 cells of LaH₂(111) on 3 of TaNi₂(110), with [1-10] along [3-3-1], in 51.9 Å² and 102 atoms; the film is strained by −2.3% and −3.9% in the plane and +1.4% along its normal", "values": {"work_of_separation_J_per_m2": 2.36, "shortest_distance_across_A": 1.98, "contact_potential_eV": -2.13}, "standard_errors": {}, "definitions": {"work_of_separation_J_per_m2": "The energy to part the interface into two relaxed slabs, with the film still strained.", "shortest_distance_across_A": "The shortest distance between an atom of the substrate and one of the film.", "contact_potential_eV": "The film's work function less the substrate's, on the bare faces that join."}, "search": ["the learned potential PET-MAD, with D3's dispersion, relaxed 32 placings, and has a work of separation of 2.52 J/m² for this one", "TaNi₂ ends, before relaxing and in one cell of its face, in TaNi₂, TaNi₂ at 2.2 Å", "LaH₂ ends, before relaxing and in one cell of its face, in H, La at 0.8 Å, H at 1.6 Å"], "other_endings": [], "bonding": "shortest distance across 1.98 Å (H–Ta, the film's atom first); contacts within 1.17 times their covalent radii and 0.7 Å of both atoms' shortest: H–Ta 5.8 per nm² at 1.98–2.00 Å, La–Ni 15.4 per nm² at 2.87–3.53 Å", "structure": {"cell_A": [[-6.65, -3.903, 0.0], [6.65, -3.903, 0.0], [0.0, 0.0, 38.4]], "symbols": "Ta Ni Ni Ta Ni Ni Ta Ni Ni Ta Ni Ni Ta Ni Ni Ta Ni Ni Ta Ni Ni Ta Ni Ni Ta Ni Ni Ta Ni Ni Ta Ni Ni Ta Ni Ni Ta Ni Ni Ta Ni Ni Ta Ni Ni Ta Ni Ni Ta Ni Ni Ta Ni Ni H La H H La H H La H H La H H La H H La H H La H H La H H La H H La H H La H H La H H La H H La H H La H H La H", "substrate_atoms": 54, "positions_from_the_learned_potential_A": [[-0.0, -3.9, 6.92], [-0.0, -1.28, 6.99], [-2.22, -2.63, 6.99], [-2.22, -3.9, 9.11], [4.42, -5.18, 9.09], [-0.01, -2.62, 9.09], [0.0, -3.9, 11.31], [0.0, -1.3, 11.31], [-2.22, -2.6, 11.31], [-2.27, -3.9, 13.53], [4.37, -5.2, 13.54], [-0.06, -2.61, 13.47], [0.02, -3.88, 15.65], [0.03, -1.29, 15.66], [-2.19, -2.61, 15.77], [-2.15, -3.92, 17.95], [4.43, -5.2, 17.94], [0.04, -2.59, 17.79], [4.43, -3.9, 6.92], [-2.22, -5.18, 6.99], [2.22, -2.63, 6.99], [2.21, -3.9, 9.11], [-4.45, -5.18, 9.09], [4.42, -2.62, 9.09], [4.43, -3.9, 11.31], [-2.22, -5.2, 11.31], [2.22, -2.6, 11.31], [2.19, -3.9, 13.54], [2.16, -1.3, 13.57], [4.38, -2.6, 13.53], [4.44, -3.91, 15.75], [-2.16, -5.19, 15.73], [2.26, -2.58, 15.84], [2.18, -3.94, 17.98], [2.21, -1.3, 18.2], [4.37, -2.58, 17.9], [-4.44, -3.9, 6.92], [2.22, -5.18, 6.99], [-0.0, -6.53, 6.99], [6.64, -3.9, 9.11], [-0.01, -5.18, 9.09], [-4.45, -2.62, 9.09], [-4.43, -3.9, 11.31], [2.22, -5.2, 11.31], [-0.0, -6.51, 11.31], [6.62, -3.91, 13.5], [-0.06, -5.19, 13.48], [2.15, -6.51, 13.57], [-4.41, -3.92, 15.8], [2.23, -5.19, 15.78], [0.04, -6.54, 15.63], [6.61, -3.89, 17.91], [-0.01, -5.23, 17.69], [-4.44, -2.64, 17.95], [-2.29, -1.48, 31.48], [-0.06, -1.49, 30.51], [5.49, -3.44, 29.7], [-0.05, -1.48, 28.17], [5.5, -3.44, 27.26], [-2.24, -1.49, 26.38], [5.5, -3.44, 24.82], [-2.24, -1.49, 23.97], [-0.04, -1.51, 23.11], [-2.23, -1.51, 21.51], [0.05, -1.71, 20.63], [5.99, -3.6, 19.72], [-5.61, -3.43, 31.48], [-3.38, -3.44, 30.51], [2.17, -5.39, 29.7], [-3.38, -3.44, 28.17], [2.18, -5.39, 27.26], [-5.57, -3.44, 26.38], [2.17, -5.39, 24.82], [-5.59, -3.44, 23.96], [-3.35, -3.4, 23.16], [-5.78, -3.44, 21.55], [-3.55, -3.39, 20.72], [2.23, -5.01, 19.65], [1.04, -3.43, 31.48], [3.27, -3.44, 30.51], [2.17, -1.49, 29.7], [3.27, -3.44, 28.17], [2.18, -1.49, 27.26], [1.08, -3.44, 26.38], [2.17, -1.49, 24.82], [1.1, -3.44, 23.95], [3.34, -3.45, 23.15], [1.21, -3.6, 21.54], [3.53, -3.32, 20.7], [2.23, -1.51, 21.85], [-2.29, -5.39, 31.48], [-0.06, -5.39, 30.51], [-1.16, -3.44, 29.7], [-0.05, -5.39, 28.17], [-1.15, -3.44, 27.26], [-2.24, -5.39, 26.38], [-1.15, -3.44, 24.82], [-2.25, -5.37, 23.95], [-0.02, -5.38, 23.09], [-2.13, -5.21, 21.54], [0.0, -5.36, 20.46], [-1.46, -3.59, 19.76]], "relaxed_positions_A": [[-0.0, -3.9, 6.92], [-0.0, -1.28, 6.99], [-2.22, -2.63, 6.99], [-2.22, -3.9, 9.11], [4.42, -5.18, 9.09], [-0.01, -2.62, 9.09], [0.0, -3.9, 11.31], [0.0, -1.3, 11.31], [-2.22, -2.6, 11.31], [-2.25, -3.9, 13.53], [4.41, -5.21, 13.53], [-0.03, -2.6, 13.48], [0.03, -3.89, 15.68], [0.02, -1.29, 15.71], [-2.19, -2.63, 15.77], [-2.16, -3.92, 17.97], [4.42, -5.22, 17.92], [0.03, -2.61, 17.82], [4.43, -3.9, 6.92], [-2.22, -5.18, 6.99], [2.22, -2.63, 6.99], [2.21, -3.9, 9.11], [-4.45, -5.18, 9.09], [4.42, -2.62, 9.09], [4.43, -3.9, 11.31], [-2.22, -5.2, 11.31], [2.22, -2.6, 11.31], [2.21, -3.9, 13.54], [2.19, -1.31, 13.56], [4.4, -2.61, 13.52], [4.45, -3.91, 15.75], [-2.14, -5.19, 15.73], [2.27, -2.6, 15.85], [2.16, -3.96, 18.0], [2.18, -1.3, 18.17], [4.33, -2.59, 17.86], [-4.44, -3.9, 6.92], [2.22, -5.18, 6.99], [-0.0, -6.53, 6.99], [6.64, -3.9, 9.11], [-0.01, -5.18, 9.09], [-4.45, -2.62, 9.09], [-4.43, -3.9, 11.31], [2.22, -5.2, 11.31], [0.0, -6.51, 11.31], [6.64, -3.91, 13.51], [-0.03, -5.2, 13.49], [2.18, -6.51, 13.56], [-4.41, -3.93, 15.81], [2.25, -5.2, 15.78], [0.05, -6.55, 15.67], [6.6, -3.88, 17.96], [-0.04, -5.24, 17.73], [-4.46, -2.65, 17.93], [-2.29, -1.47, 31.54], [-0.06, -1.47, 30.57], [5.49, -3.43, 29.76], [-0.06, -1.47, 28.23], [5.5, -3.43, 27.32], [-2.24, -1.47, 26.44], [5.5, -3.43, 24.88], [-2.25, -1.48, 24.02], [-0.04, -1.51, 23.16], [-2.22, -1.49, 21.54], [0.05, -1.69, 20.73], [5.97, -3.58, 19.81], [-5.62, -3.42, 31.54], [-3.38, -3.43, 30.57], [2.17, -5.38, 29.76], [-3.38, -3.42, 28.23], [2.18, -5.38, 27.32], [-5.57, -3.43, 26.44], [2.17, -5.38, 24.88], [-5.61, -3.43, 24.01], [-3.36, -3.39, 23.18], [-5.79, -3.42, 21.61], [-3.56, -3.34, 20.76], [2.2, -4.91, 19.75], [1.03, -3.42, 31.54], [3.26, -3.43, 30.57], [2.17, -1.47, 29.76], [3.27, -3.42, 28.23], [2.18, -1.48, 27.32], [1.08, -3.43, 26.44], [2.17, -1.47, 24.88], [1.1, -3.46, 24.01], [3.36, -3.43, 23.17], [1.24, -3.57, 21.61], [3.57, -3.28, 20.74], [2.23, -1.46, 21.92], [-2.29, -5.37, 31.54], [-0.06, -5.38, 30.57], [-1.16, -3.43, 29.76], [-0.06, -5.38, 28.23], [-1.15, -3.43, 27.32], [-2.24, -5.38, 26.44], [-1.15, -3.43, 24.88], [-2.24, -5.34, 24.01], [-0.02, -5.38, 23.14], [-2.14, -5.16, 21.6], [0.0, -5.32, 20.6], [-1.47, -3.58, 19.81]], "largest_force_eV_per_A": 0.023}, "notes_on_the_results": {"warnings": ["The joined cell has rearranged, moving an atom of H in LaH₂ by 2.1 Å, and another search could end elsewhere."]}, "run_times": ["structure search with the learned potential PET-MAD and D3 (102 atoms): 119 s on 16 vCPUs (AMD EPYC).", "r²SCAN+rVV10 relaxation of a slab in our DFT code, 3 runs (48 to 102 atoms): 111 to 404 s each on 16 vCPUs (Intel Xeon).", "r²SCAN+rVV10 single point of a slab in our DFT code, 3 runs (48 to 102 atoms): 74 to 252 s each on 16 vCPUs (Intel Xeon)."]}